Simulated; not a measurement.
{"formula": "LuTaO4", "space_group": "I4_1/a", "property": "effective masses", "method": {"name": "r²SCAN without spin–orbit coupling or phonons, as the bare bands' conductivity masses, averaged over each edge's carriers at 300 K", "program": "The DFT code and BoltzTraP2 26.3.1", "known_error": "In our tests against HSE06 with spin–orbit coupling, r²SCAN's mean masses were 8% off for the electrons of 12 semiconductors and 13% off for the holes of nine, which were mostly too light."}, "notes": ["A carrier's mass is the harmonic mean over directions.", "The distance to the next band is the least at one k-point, among the states within 0.1 eV of the edge.", "r²SCAN puts lutetium's filled 4f level too high, so it may form the valence top here or mix into it, where a real crystal's doesn't.", "Coordinates of k are in the reciprocal axes of the conventional cell.", "The remaining notes are on the crystal's structure and ground state.", "In a wide-gap oxide of Ti, V, Nb, Ta, Mo or W, the gap in r²SCAN is typically 0 to 15% below the measured edge of absorption, by our tests."], "structure": {"origin_choice": 2, "cell": {"a": 5.134, "c": 10.794}, "sites": [["Lu", "4a", 0, 0.25, 0.125], ["Ta", "4b", 0, 0.25, 0.625], ["O", "16f", 0.1848, 0.0007, 0.2834]], "relaxed_in": "r²SCAN", "starting_structure": "a guess, made by putting other elements into another crystal's structure, and relaxing or resizing it with learned potentials"}, "values": {"electron_mass_mₑ": 3.0, "electron_masses_by_direction_mₑ": {"in the ab plane": 2.1, "along c": 21}, "electron_density_of_states_mass_mₑ": 9.5, "effective_density_of_conduction_states_at_300_K_per_cm3": 7.3e+20, "conduction_bottom_at": "near k = (0.55, 0.42, 0.07)", "distance_to_the_next_conduction_band_eV": 0.0, "hole_mass_mₑ": 2.8, "hole_masses_by_direction_mₑ": {"in the ab plane": 2.1, "along c": 6.7}, "hole_density_of_states_mass_mₑ": 4.7, "effective_density_of_valence_states_at_300_K_per_cm3": 2.5e+20, "valence_top_at": "zone-boundary point k = (0, 0, 1)", "distance_to_the_next_valence_band_eV": 0.0}, "ground_state": {"method": "r²SCAN", "program": "dft", "energy_above_hull_meV_per_atom": 14, "magnetic_order": "none"}, "notes_on_the_results": {"notes": ["Two bands meet at the valence top.", "The remaining notes are on the crystal's structure and ground state.", "The crystal lies 14 meV per atom above another structure of this formula, one from the Materials Project in space group P2/c."]}, "run_times": {"this_property": ["r²SCAN single point with band energies, 3 runs (12 atoms, 75 k-points): from 4 s (bands at 1 k-point) to 14 s (bands at 85 k-points) on 4 vCPUs (AMD EPYC), summing to 30 s.", "r²SCAN single point with band energies, 4 runs (12 atoms, 75 k-points): from 9 s (bands at 288 k-points) to 11 s (bands at 320 k-points) on 16 vCPUs (AMD EPYC), summing to 39 s.", "BoltzTraP2, band interpolation and Boltzmann transport (12 atoms, 6 bands, 658 irreducible k-points): 38 s on 4 vCPUs (AMD EPYC).", "Together these used 15 vCPU-minutes."]}}